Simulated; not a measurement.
{"film": "amorphous In–Ga oxide (In:Ga = 1:5)", "defect": "one H in an oxygen vacancy", "method": "Plane-wave PAW DFT in VASP 6.6.1, with the potentials In_d, Ga_d_GW, Zn, O and H, at 450 eV, in a periodic amorphous cell of about 72 metal atoms, made self-consistent at the one k-point (¼, ¼, ¼). Each run begins with a rough one in PBEsol, which in a charged cell gives a BRMIX warning, as it starts from neutral atoms. Every run is a single point at a structure that r²SCAN relaxed in our DFT code, in a cell that a learned potential had quenched. A defect's structure is a minimum from a search about one site. It needn't be the lowest there, nor its charge the stable one. The cell has one defect for about 100 O, and a uniform background cancels any charge. Its O are matched to the perfect film's by the least movement, which also names any vacant site, and a distance from the defect is from the nearest of that site and its H. r²SCAN and LAK are meta-GGAs, and HSE06 is a screened hybrid. A hyperfine coupling, as ESR or ENDOR sees it, is between the cell's one unpaired electron and a nucleus, with the atoms at rest, scalar relativity and no spin–orbit coupling. It has an isotropic (Fermi contact) part and a dipolar one, and its principal values include both. The core's polarisation is included for O, and left out for the metals. The nuclear g-factors are 5.586 for ¹H, −0.758 for ¹⁷O, 1.231 for ¹¹⁵In, 1.344 for ⁶⁹Ga and 0.350 for ⁶⁷Zn, from PySCF's table. An atom's spin is that within its own sphere, so the atoms' spins add up to less than one, and H's small sphere holds only about 37% of a neutral H atom's. The spread is the share of the atoms over which the spin lies, by the participation ratio of their spins' sizes. The pattern's standard deviation is that in field of all the ESR lines together, resolved splittings included, from the couplings of all the cell's In, Ga and H, taken as those isotopes, over all directions, at a g of 2 and in a much greater field. It isn't one line's width, and where one nucleus gives most of it, ESR may see separate lines. In, Ga and Zn count as bonded to O within 2.65, 2.35 and 2.5 Å, and to H within 2.45, 2.2 and 2.25, and H to O within 1.3.", "film's_making": "The film is modelled by 8 cubic, periodic and stoichiometric cells of 180 atoms, with no surface and no hydrogen of their own. A learned potential cooled each from a melt, at 10 K/ps from 1,900 to 700 K, at no pressure. r²SCAN relaxed the cells to zero pressure, though a cube keeps a shear stress of about 1 GPa, and aged them: it put a vacancy (neutral, and +2) or a proton at each O, or a hydride beside each metal atom, relaxed, undid that and relaxed again, and kept any form that was over 0.04 eV lower with no O–O or metal–metal bond. A wider search can still find lower ones. A sputtered or ALD film isn't made so, and its structure may differ.", "known_errors": "Such a form is almost never the stable one, and many sites have none. Of about 2,100, 99% lay over the mean of the two neighbouring charges in HSE06, and a neutral H atom by 1.7 to 3.2 eV. In eight small radicals in r²SCAN, each element's largest principal values were on average within 3% of those of PySCF with all electrons. In another, whose spin lies in a p orbital of O, r²SCAN's isotropic part there was 50% too large, and HSE06's 4%. At a Zn with spin in its d shell, the core's term that is left out can exceed the isotropic coupling. In six defects' cells in r²SCAN, four k-points moved the largest isotropic coupling by at most 3%, though in three the gap closed, so a larger cell, which wasn't tried, might not hold the electron so. LAK's and HSE06's values are at r²SCAN's structure, and would differ at their own. No second code has repeated a film.", "lab_check": "Against the largest principal values at ten nuclei, of interstitial Zn in ZnSe, H in CaF₂, muonium in MgO and the radicals ZnH, GaO and InO, HSE06's median miss was 5%, with eight within 30%, which passes our bars of 15% and three quarters. r²SCAN's was 5%, and LAK's 6%. But the only Ga and In among them, in GaO and InO, were 46 and 68% too small in HSE06, 30 and 44% in r²SCAN, and 10 and 12% in LAK. We found no measured coupling of a vacancy, or in a film.", "series": "Hyperfine couplings: single H atoms in oxygen vacancies in amorphous In–Ga oxide (In:Ga = 1:5)", "cell": {"name": "cell 8, site 93, from a later search", "atoms_with_no_defect": "In12 Ga60 O108", "side_Å": 12.98, "film's_density_g/cm³": 5.5}, "charge": "0", "hydrogen_is": "H on metal", "metals_about_the_vacant_site_in_the_perfect_film": "InGa2", "electrons": "one more than O²⁻, OH⁻, H⁻ and H₂ need", "spin's_spread": {"r²SCAN": 0.036, "LAK": 0.035, "HSE06": 0.031}, "atom_with_the_most_spin_in_its_sphere": {"r²SCAN": "In 2", "LAK": "In 2", "HSE06": "In 2"}, "nuclei,_which_are_any_H_and_the_atoms_with_the_most_spin_or_contact_density": [{"nucleus": "¹H of atom 179", "neighbours_(and_how_many_O_each_metal_has)": "Ga at 1.61 Å (3 O), In at 2.33 Å (4 O); nearest O at 2.37 and 2.56 Å", "spin_in_s,_p_and_d": {"r²SCAN": "0.007 0.000 0.000", "LAK": "0.007 0.000 0.000", "HSE06": "0.006 0.000 0.000"}, "isotropic_coupling_MHz": {"r²SCAN": 28.0, "LAK": 26.0, "HSE06": 23.2}, "principal_values_MHz": {"r²SCAN": [25.2, 26.6, 32.3], "LAK": [23.2, 24.6, 30.2], "HSE06": [20.2, 21.5, 27.8]}}, {"nucleus": "¹¹⁵In of atom 2", "neighbours": "O at 2.11, 2.14, 2.16 and 2.19 Å; H at 2.33 Å; nearest metal Ga at 2.85 Å", "from_the_defect_Å": 2.17, "in_the_perfect_film": "O at 2.07, 2.13, 2.14, 2.14 and 2.16 Å; nearest metal Ga at 2.93 Å", "moved_from_there_Å": 0.23, "spin_in_s,_p_and_d": {"r²SCAN": "0.143 0.068 0.009", "LAK": "0.151 0.074 0.006", "HSE06": "0.165 0.068 0.012"}, "isotropic_coupling_MHz": {"r²SCAN": 4606, "LAK": 4615, "HSE06": 4762}, "principal_values_MHz": {"r²SCAN": [4528, 4537, 4754], "LAK": [4531, 4537, 4776], "HSE06": [4679, 4687, 4919]}}, {"nucleus": "¹⁷O of atom 168", "neighbours_(and_how_many_O_each_metal_has)": "Ga at 1.80 Å (4 O), Ga at 1.86 Å (5 O), In at 2.14 Å (4 O)", "from_the_defect_Å": 3.3, "in_the_perfect_film": "Ga at 1.80 Å (4 O), Ga at 1.89 Å (5 O), In at 2.07 Å (5 O)", "moved_from_there_Å": 0.08, "spin_in_s,_p_and_d": {"r²SCAN": "0.012 0.066 0.000", "LAK": "0.012 0.071 0.000", "HSE06": "0.013 0.065 0.000"}, "isotropic_coupling_MHz": {"r²SCAN": -109, "LAK": -110, "HSE06": -112}, "principal_values_MHz": {"r²SCAN": [-96, -96, -136], "LAK": [-96, -97, -135], "HSE06": [-98, -98, -139]}}, {"nucleus": "¹⁷O of atom 148", "neighbours_(and_how_many_O_each_metal_has)": "Ga at 1.80 Å (4 O), Ga at 1.98 Å (5 O), In at 2.19 Å (4 O)", "from_the_defect_Å": 2.37, "in_the_perfect_film": "Ga at 1.82 Å (4 O), Ga at 1.85 Å (4 O), In at 2.13 Å (5 O)", "moved_from_there_Å": 1.14, "spin_in_s,_p_and_d": {"r²SCAN": "0.004 0.060 0.000", "LAK": "0.004 0.062 0.000", "HSE06": "0.005 0.060 0.000"}, "isotropic_coupling_MHz": {"r²SCAN": -38.2, "LAK": -40.8, "HSE06": -37.5}, "principal_values_MHz": {"r²SCAN": [-26.0, -26.2, -62.5], "LAK": [-28.9, -29.4, -64.1], "HSE06": [-25.1, -25.2, -62.2]}}, {"nucleus": "¹¹⁵In of atom 9", "neighbours": "O at 2.05, 2.06, 2.08, 2.12 and 2.57 Å; nearest metal In at 3.04 Å", "from_the_defect_Å": 2.8, "in_the_perfect_film": "O at 2.02, 2.05, 2.05 and 2.08 Å; nearest metal Ga at 3.21 Å", "moved_from_there_Å": 0.34, "spin_in_s,_p_and_d": {"r²SCAN": "0.021 0.013 0.009", "LAK": "0.019 0.013 0.009", "HSE06": "0.022 0.014 0.010"}, "isotropic_coupling_MHz": {"r²SCAN": 640, "LAK": 561, "HSE06": 626}, "principal_values_MHz": {"r²SCAN": [616, 622, 682], "LAK": [536, 540, 607], "HSE06": [601, 606, 672]}}, {"nucleus": "⁶⁹Ga of atom 25", "neighbours": "O at 1.81, 1.84, 1.85 and 1.87 Å; nearest metal Ga at 3.01 Å", "from_the_defect_Å": 4.33, "in_the_perfect_film": "O at 1.80, 1.82, 1.83 and 1.86 Å; nearest metal In at 2.98 Å", "moved_from_there_Å": 0.18, "spin_in_s,_p_and_d": {"r²SCAN": "0.003 0.003 0.001", "LAK": "0.003 0.003 0.001", "HSE06": "0.003 0.003 0.001"}, "isotropic_coupling_MHz": {"r²SCAN": 59.7, "LAK": 56.3, "HSE06": 49.8}, "principal_values_MHz": {"r²SCAN": [57.6, 57.9, 63.6], "LAK": [53.9, 54.3, 60.6], "HSE06": [47.8, 48.1, 53.4]}}, {"nucleus": "⁶⁹Ga of atom 55", "neighbours": "O at 1.85, 1.87, 1.88 and 1.88 Å; nearest metal Ga at 2.98 Å", "from_the_defect_Å": 5.17, "in_the_perfect_film": "O at 1.86, 1.87, 1.91 and 1.92 Å; nearest metal Ga at 2.93 Å", "moved_from_there_Å": 0.17, "spin_in_s,_p_and_d": {"r²SCAN": "0.003 0.002 0.001", "LAK": "0.003 0.002 0.001", "HSE06": "0.003 0.002 0.001"}, "isotropic_coupling_MHz": {"r²SCAN": 63.8, "LAK": 56.3, "HSE06": 53.9}, "principal_values_MHz": {"r²SCAN": [62.0, 62.4, 67.0], "LAK": [54.5, 54.9, 59.6], "HSE06": [52.0, 52.4, 57.2]}}], "ESR_pattern's_standard_deviation_mT": {"whole": {"r²SCAN": 477.4, "LAK": 477.2, "HSE06": 493.0}, "without_the_nucleus_that_adds_most": {"r²SCAN": 66.0, "LAK": 57.9, "HSE06": 64.5}}, "run_times": ["r²SCAN single point with spin, and hyperfine couplings, in VASP (180 atoms): 2,450 s on 16 vCPUs (AMD EPYC).", "LAK single point with spin, and hyperfine couplings, in VASP (180 atoms): 1,953 s on 16 vCPUs (Intel Xeon).", "HSE06 single point with spin, and hyperfine couplings, in VASP (180 atoms): 3,553 s on 32 vCPUs (Intel Xeon)."]}